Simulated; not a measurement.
{"series": "Ions by the loss of OH from B(OH)X, in the gas", "what_changes": "the ligand X", "about": "These values are gathered from the members' own records, and the series may have further members that aren't given here. A pair of members is compared in the methods that have both. The methods disagree on it if two put it in opposite orders, each by more than any stated margin, and it's otherwise too close to tell if one is within that margin. Signs are counted likewise. A percentage is null where the mean size is within the margin. Agreement between methods doesn't show that they're right.", "quantities": [{"quantity": "the threshold at 0 K of dissociative attachment, with the electron on what is lost, in eV", "methods_and_checks": ["A threshold is the least energy that an electron has to bring for the parts at rest, with no barrier or resonance calculated, and a negative one means that the step gives out energy. Single points in PySCF, in a triple-zeta basis with diffuse functions (quadruple zeta for CCSD(T)), on ωB97X-D3(BJ) structures, with a shared spin–orbit shift and, unless the value is vertical, zero-point energy. A member may never have been made. Each ion has the lowest form that any start reached. Other isomers weren't searched for, and may lie lower. Thresholds of attachment aren't checked against measurements."], "members": [{"member": "e⁻ + BH(OH) → BH + OH⁻ (X = H)", "ωB97M-V": 3.82, "PBE0-D3(BJ)": 4.25, "r²SCAN-D4": 4.36, "B2GP-PLYP-D3(BJ)": 3.93, "CCSD(T)": 3.66}, {"member": "e⁻ + BMe(OH) → BMe + OH⁻ (X = Me)", "ωB97M-V": 3.37, "PBE0-D3(BJ)": 3.79, "r²SCAN-D4": 3.86, "B2GP-PLYP-D3(BJ)": 3.5, "CCSD(T)": 3.27}, {"member": "e⁻ + BF(OH) → BF + OH⁻ (X = F)", "ωB97M-V": 2.2, "PBE0-D3(BJ)": 2.66, "r²SCAN-D4": 2.73, "B2GP-PLYP-D3(BJ)": 2.36, "CCSD(T)": 2.13}, {"member": "e⁻ + BCl(OH) → BCl + OH⁻ (X = Cl)", "ωB97M-V": 2.82, "PBE0-D3(BJ)": 3.25, "r²SCAN-D4": 3.31, "B2GP-PLYP-D3(BJ)": 2.96, "CCSD(T)": 2.7}, {"member": "e⁻ + B(OH)2 → B(OH) + OH⁻ (X = OH, hydroxo)", "ωB97M-V": 2.36, "PBE0-D3(BJ)": 2.8, "r²SCAN-D4": 2.86, "B2GP-PLYP-D3(BJ)": 2.51, "CCSD(T)": 2.31}], "agreement": {"margin": 0.05, "all methods": {"on_each_member's_sign": {"agree": 5, "disagree": 0}, "on_each_pair's_order": {"agree": 10, "disagree": 0}}, "PBE0-D3(BJ) against ωB97M-V": {"on_each_member's_sign": {"agree": 5, "disagree": 0}, "on_each_pair's_order": {"agree": 10, "disagree": 0}, "mean_difference": 0.436, "mean_absolute_difference_as_percent_of_the_mean_size": 15.0, "mean_absolute_difference_in_changes_between_members_as_percent_of_their_mean_size": 2.1}, "r²SCAN-D4 against ωB97M-V": {"on_each_member's_sign": {"agree": 5, "disagree": 0}, "on_each_pair's_order": {"agree": 10, "disagree": 0}, "mean_difference": 0.51, "mean_absolute_difference_as_percent_of_the_mean_size": 17.5, "mean_absolute_difference_in_changes_between_members_as_percent_of_their_mean_size": 3.3}, "B2GP-PLYP-D3(BJ) against ωB97M-V": {"on_each_member's_sign": {"agree": 5, "disagree": 0}, "on_each_pair's_order": {"agree": 10, "disagree": 0}, "mean_difference": 0.138, "mean_absolute_difference_as_percent_of_the_mean_size": 4.7, "mean_absolute_difference_in_changes_between_members_as_percent_of_their_mean_size": 2.8}, "CCSD(T) against ωB97M-V": {"on_each_member's_sign": {"agree": 5, "disagree": 0}, "on_each_pair's_order": {"agree": 10, "disagree": 0}, "mean_difference": -0.1, "mean_absolute_difference_as_percent_of_the_mean_size": 3.4, "mean_absolute_difference_in_changes_between_members_as_percent_of_their_mean_size": 6.4}}}, {"quantity": "the threshold at 0 K of dissociative ionisation, in eV", "methods_and_checks": ["A threshold is the least energy that an electron has to bring for the parts at rest, with no barrier or resonance calculated, and a negative one means that the step gives out energy. Single points in PySCF, in a triple-zeta basis with diffuse functions (quadruple zeta for CCSD(T)), on ωB97X-D3(BJ) structures, with a shared spin–orbit shift and, unless the value is vertical, zero-point energy. A member may never have been made. Each ion has the lowest form that any start reached. Other isomers weren't searched for, and may lie lower. The check that follows covers only the members that are marked as within it. On 16 measured thresholds of dissociative ionisation (of halomethanes, three hydrides and three carbonyls), ωB97M-V is off by a mean of 0.25 eV (2.1%), which passes the limit of 3% that was set beforehand, as do its trends."], "members": [{"member": "e⁻ + BH(OH) → BH⁺ + OH + 2 e⁻ (X = H)", "ωB97M-V": 15.27, "PBE0-D3(BJ)": 15.35, "r²SCAN-D4": 15.33, "B2GP-PLYP-D3(BJ)": 15.18, "CCSD(T)": 15.23}, {"member": "e⁻ + BMe(OH) → BMe⁺ + OH + 2 e⁻ (X = Me)", "ωB97M-V": 13.86, "PBE0-D3(BJ)": 13.9, "r²SCAN-D4": 13.83, "B2GP-PLYP-D3(BJ)": 13.85, "CCSD(T)": 13.92}, {"member": "e⁻ + BF(OH) → BF⁺ + OH + 2 e⁻ (X = F)", "ωB97M-V": 14.99, "PBE0-D3(BJ)": 15.09, "r²SCAN-D4": 15.04, "B2GP-PLYP-D3(BJ)": 14.98, "CCSD(T)": 15.02}, {"member": "e⁻ + BCl(OH) → BCl⁺ + OH + 2 e⁻ (X = Cl)", "ωB97M-V": 14.46, "PBE0-D3(BJ)": 14.53, "r²SCAN-D4": 14.47, "B2GP-PLYP-D3(BJ)": 14.44, "CCSD(T)": 14.47}, {"member": "e⁻ + B(OH)2 → B(OH)⁺ + OH + 2 e⁻ (X = OH, hydroxo)", "ωB97M-V": 13.8, "PBE0-D3(BJ)": 13.87, "r²SCAN-D4": 13.82, "B2GP-PLYP-D3(BJ)": 13.78, "CCSD(T)": 13.85}], "agreement": {"margin": 0.05, "all methods": {"on_each_member's_sign": {"agree": 5, "disagree": 0}, "on_each_pair's_order": {"agree": 9, "disagree": 0, "too_close_to_tell": 1}}, "PBE0-D3(BJ) against ωB97M-V": {"on_each_member's_sign": {"agree": 5, "disagree": 0}, "on_each_pair's_order": {"agree": 9, "disagree": 0, "too_close_to_tell": 1}, "mean_difference": 0.072, "mean_absolute_difference_as_percent_of_the_mean_size": 0.5, "mean_absolute_difference_in_changes_between_members_as_percent_of_their_mean_size": 3.2}, "r²SCAN-D4 against ωB97M-V": {"on_each_member's_sign": {"agree": 5, "disagree": 0}, "on_each_pair's_order": {"agree": 9, "disagree": 0, "too_close_to_tell": 1}, "mean_difference": 0.022, "mean_absolute_difference_as_percent_of_the_mean_size": 0.2, "mean_absolute_difference_in_changes_between_members_as_percent_of_their_mean_size": 5.4}, "B2GP-PLYP-D3(BJ) against ωB97M-V": {"on_each_member's_sign": {"agree": 5, "disagree": 0}, "on_each_pair's_order": {"agree": 10, "disagree": 0}, "mean_difference": -0.03, "mean_absolute_difference_as_percent_of_the_mean_size": 0.2, "mean_absolute_difference_in_changes_between_members_as_percent_of_their_mean_size": 4.2}, "CCSD(T) against ωB97M-V": {"on_each_member's_sign": {"agree": 5, "disagree": 0}, "on_each_pair's_order": {"agree": 10, "disagree": 0}, "mean_difference": 0.022, "mean_absolute_difference_as_percent_of_the_mean_size": 0.3, "mean_absolute_difference_in_changes_between_members_as_percent_of_their_mean_size": 5.9}}}, {"quantity": "the threshold at 0 K of dissociative attachment, with the electron on what remains, in eV", "methods_and_checks": ["A threshold is the least energy that an electron has to bring for the parts at rest, with no barrier or resonance calculated, and a negative one means that the step gives out energy. Single points in PySCF, in a triple-zeta basis with diffuse functions (quadruple zeta for CCSD(T)), on ωB97X-D3(BJ) structures, with a shared spin–orbit shift and, unless the value is vertical, zero-point energy. A member may never have been made. Each ion has the lowest form that any start reached. Other isomers weren't searched for, and may lie lower. Thresholds of attachment aren't checked against measurements."], "members": [{"member": "e⁻ + BH(OH) → BH⁻ + OH (X = H)", "ωB97M-V": 5.39, "PBE0-D3(BJ)": 5.44, "r²SCAN-D4": 5.45, "B2GP-PLYP-D3(BJ)": 5.52, "CCSD(T)": 5.34}, {"member": "e⁻ + BCl(OH) → BCl⁻ + OH (X = Cl)", "ωB97M-V": 4.65, "PBE0-D3(BJ)": 4.71, "r²SCAN-D4": 4.72, "B2GP-PLYP-D3(BJ)": 4.77, "CCSD(T)": 4.6}], "agreement": {"margin": 0.05, "all methods": {"on_each_member's_sign": {"agree": 2, "disagree": 0}, "on_each_pair's_order": {"agree": 1, "disagree": 0}}, "PBE0-D3(BJ) against ωB97M-V": {"on_each_member's_sign": {"agree": 2, "disagree": 0}, "on_each_pair's_order": {"agree": 1, "disagree": 0}, "mean_difference": 0.055, "mean_absolute_difference_as_percent_of_the_mean_size": 1.1, "mean_absolute_difference_in_changes_between_members_as_percent_of_their_mean_size": 1.4}, "r²SCAN-D4 against ωB97M-V": {"on_each_member's_sign": {"agree": 2, "disagree": 0}, "on_each_pair's_order": {"agree": 1, "disagree": 0}, "mean_difference": 0.065, "mean_absolute_difference_as_percent_of_the_mean_size": 1.3, "mean_absolute_difference_in_changes_between_members_as_percent_of_their_mean_size": 1.4}, "B2GP-PLYP-D3(BJ) against ωB97M-V": {"on_each_member's_sign": {"agree": 2, "disagree": 0}, "on_each_pair's_order": {"agree": 1, "disagree": 0}, "mean_difference": 0.125, "mean_absolute_difference_as_percent_of_the_mean_size": 2.5, "mean_absolute_difference_in_changes_between_members_as_percent_of_their_mean_size": 1.4}, "CCSD(T) against ωB97M-V": {"on_each_member's_sign": {"agree": 2, "disagree": 0}, "on_each_pair's_order": {"agree": 1, "disagree": 0}, "mean_difference": -0.05, "mean_absolute_difference_as_percent_of_the_mean_size": 1.0, "mean_absolute_difference_in_changes_between_members_as_percent_of_their_mean_size": 0.0}}}]}